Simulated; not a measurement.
{"formula": "EuPd2Si2", "space_group": "I4/mmm", "property": "a calculation that gave no result", "of": "the optical frequencies, with the atoms that move in each", "method": {"name": "lattice dynamics at Γ, starting from the crystal as relaxed in rVV10", "program": "VASP 6.6.1", "in_general": "The harmonic frequencies at the zone centre of the primitive cell are calculated in the ground state's own method and magnetic order, for a metal or an insulator. They leave out the longitudinal shift, anharmonicity and the rest of the zone, so they can't show that a crystal is stable. Against 15 or more crystals' measurements, r²SCAN's and HSE06's highest frequency was typically 2 or 3% off, more if soft. Our DFT code gives the force constants, or VASP the forces on displaced atoms, from which our own scripts take them. The scripts impose the crystal's symmetry and the acoustic sum rule, and find the modes."}, "notes": ["Its times may leave out other runs that it had begun."], "structure": {"cell": {"a": 4.277, "c": 9.997}, "sites": [["Eu", "2a", 0, 0, 0], ["Pd", "4d", 0, 0.5, 0.25], ["Si", "4e", 0, 0, 0.3802]], "relaxed_in": "rVV10", "starting_structure": "a calculated one from the Materials Project"}, "notes_on_the_results": {"notes": ["The electrons settled in another magnetic state."]}, "run_times": {"this_calculation": ["VASP, rVV10 forces in one displaced cell for Γ phonons, 2 runs (10 atoms, 486 k-points, spin-polarised): 14 to 19 min each on 16 vCPUs."]}}